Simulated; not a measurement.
{"material": "monolayer ZrS₂ on Nb(110)", "family": "contacts to monolayer semiconductors", "design": {"channel": "ZrS2", "contact": "Nb", "face": null}, "system": "monolayer ZrS₂ on Nb(110)", "channel": "ZrS₂", "contact": "Nb", "contact_structure": "bcc", "contact_face": "(110)", "method": "One unstrained sheet on a slab of the contact, relaxed in r²SCAN+rVV10 by our DFT code, with 0.1 eV of Gaussian smearing, from a structure that the learned potential PET-MAD had chosen and relaxed. The free sheet's HSE06 band edges, with spin–orbit shifts from r²SCAN in VASP, are placed by the electrostatic potential at the sheet's innermost atoms. The values are the cells' weighted mean.", "check_against_measurements": {"summary": "Against published spectra of 18 monolayers on clean conductors (such as those of Bruix et al.), hole barriers were 0.20 eV off (root mean square, and 0.64 at worst), and the change from one channel to another 0.13 eV off, while three monolayer transistors' electron barriers (Xing et al. and Liu et al.) were 0.16 to 0.63 eV under the calculated ones. The change from one contact to another is much less sure: in those spectra it was 0.23 eV off, no better than predicting no change (0.20), and in devices, mostly of thicker flakes that were calculated as one sheet, it was 0.34 eV off against 0.42, a gain that rests on one laboratory's series, with only 5 of 14 large calculated changes measured at half their size or more. One more measured contact gave no result, as its relaxation didn't settle. A later comparison, with one spectrum each of MoSSe, WSSe, PtTe₂, phosphorene, arsenene and PbI₂ (such as that of Sakano et al.), was worse: their hole barriers were 0.38 eV off (0.73 for phosphorene), and a change of channel 0.41 eV, against 0.73 for predicting none. Beyond those, only the dichalcogenides of Mo and W, PtSe₂, InSe and GaSe were compared. The other properties, the metallic compounds and most of the other contacts weren't.", "properties": {"electron barrier": {"bar": "missed, with an error of 0.23 eV in a change of contact in spectra, against 0.20 for predicting no change, though it met the bar in devices and, over all the spectra, for a change of channel", "least_change_taken_as_resolved": "0.45 eV"}, "hole barrier": {"bar": "missed, with an error of 0.23 eV in a change of contact in spectra, against 0.20 for predicting no change, though it met the bar in devices and, over all the spectra, for a change of channel", "least_change_taken_as_resolved": "0.45 eV"}}, "failed": {"a barrier's change between two contacts, against spectra": "an error in a change of 0.23 eV, against a bar of 0.40 and 0.20 for predicting no change, though it beat that against devices"}}, "limits": "This is an ideal, clean and static contact to an undoped sheet, unlike a metal that is evaporated straight onto one. The free sheet's edges are moved rigidly, which leaves out the contact's screening of the gap and the mixing of their states. Barriers read from transistors can be far lower. Only pure Fe, Co and Ni have spin, and no charge density wave is looked for, though a contact's free top layer can relax into one. The sheet can shift one thin slab's work function by up to about 0.3 eV.", "caution": "Some of these results are doubtful; see the notes after them.", "definitions": "The electron barrier is the sheet's conduction edge less the Fermi level, and the hole barrier the Fermi level less its valence edge. The spacing is between the two facing planes of atoms. The work of separation parts the two without letting either relax.", "free_sheet": {"structure": "1T", "lattice_A": [3.678, 3.678], "ionisation_energy_eV": 7.059, "electron_affinity_eV": 5.073}, "values": {"electron_barrier_eV": 0.601, "hole_barrier_eV": 1.385, "work_function_of_slab_underside_eV": 4.649, "vacuum_level_change_on_adding_sheet_eV": 0.6, "rigid_work_of_separation_J_per_m2": 2.902, "spacing_between_outer_planes_A": 1.872}, "cells": [{"contact_thickness": "4 planes", "contact_strains": [0.0387, -0.0204], "area_A2": 70.3, "weight": 0.5, "values": {"electron_barrier_eV": 0.603, "hole_barrier_eV": 1.383, "work_function_of_slab_underside_eV": 4.668, "vacuum_level_change_on_adding_sheet_eV": 0.575, "rigid_work_of_separation_J_per_m2": 2.9, "spacing_between_outer_planes_A": 1.87}, "largest_force_eV_per_A": 0.021, "structure_from_learned_potential": {"cell_A": [[-7.356, 0.0, 0.0], [1.839, -9.556, 0.0], [0.0, 0.0, 25.85]], "symbols": ["Zr", "S", "S", "Zr", "S", "S", "Zr", "S", "S", "Zr", "S", "S", "Zr", "S", "S", "Zr", "S", "S", "Nb", "Nb", "Nb", "Nb", "Nb", "Nb", "Nb", "Nb", "Nb", "Nb", "Nb", "Nb", "Nb", "Nb", "Nb", "Nb", "Nb", "Nb", "Nb", "Nb", "Nb", "Nb", "Nb", "Nb", "Nb", "Nb", "Nb", "Nb", "Nb", "Nb", "Nb", "Nb", "Nb", "Nb", "Nb", "Nb"], "positions_A": [[-7.735, -12.915, 17.194], [-7.717, -10.839, 18.794], [-5.901, -11.557, 15.852], [-9.372, -9.637, 17.274], [-9.654, -7.509, 18.637], [-7.365, -8.592, 15.951], [-4.045, -12.798, 17.44], [-3.861, -10.692, 18.85], [-2.18, -11.831, 15.756], [-5.818, -9.619, 17.672], [-5.997, -7.402, 18.85], [-4.01, -8.821, 15.847], [-7.816, -6.43, 17.254], [-7.769, -4.339, 18.729], [-6.098, -5.082, 15.719], [-4.249, -6.431, 17.265], [-4.037, -4.363, 18.733], [-2.498, -5.598, 15.722], [-0.145, -0.039, 14.074], [-4.789, -0.948, 13.873], [-2.113, -2.152, 13.919], [0.671, -3.168, 13.937], [-4.025, -4.251, 14.067], [-1.215, -5.234, 13.731], [1.305, -6.48, 13.776], [-3.463, -7.35, 13.951], [-0.929, -8.487, 13.747], [-5.824, -7.963, 11.572], [-3.167, -9.025, 11.572], [-2.35, -0.531, 11.572], [0.306, -1.593, 11.572], [-4.393, -2.654, 11.572], [-1.737, -3.716, 11.572], [0.92, -4.778, 11.572], [-3.78, -5.84, 11.572], [-1.124, -6.902, 11.572], [-6.13, -6.371, 9.224], [-3.474, -7.432, 9.224], [-0.817, -8.494, 9.224], [-7.356, 0.0, 9.224], [-4.7, -1.062, 9.224], [-2.043, -2.124, 9.224], [0.613, -3.185, 9.224], [-4.087, -4.247, 9.224], [-1.43, -5.309, 9.224], [-6.437, -4.778, 7.0], [-3.78, -5.84, 7.0], [-1.124, -6.902, 7.0], [1.533, -7.963, 7.0], [-3.167, -9.025, 7.0], [-2.35, -0.531, 7.0], [0.306, -1.593, 7.0], [-4.393, -2.654, 7.0], [-1.737, -3.716, 7.0]]}, "structure_after_dft": {"cell_A": [[-7.356, 0.0, 0.0], [1.839, -9.556, 0.0], [0.0, 0.0, 25.85]], "symbols": ["Zr", "S", "S", "Zr", "S", "S", "Zr", "S", "S", "Zr", "S", "S", "Zr", "S", "S", "Zr", "S", "S", "Nb", "Nb", "Nb", "Nb", "Nb", "Nb", "Nb", "Nb", "Nb", "Nb", "Nb", "Nb", "Nb", "Nb", "Nb", "Nb", "Nb", "Nb", "Nb", "Nb", "Nb", "Nb", "Nb", "Nb", "Nb", "Nb", "Nb", "Nb", "Nb", "Nb", "Nb", "Nb", "Nb", "Nb", "Nb", "Nb"], "positions_A": [[-7.765, -13.054, 17.028], [-7.813, -10.943, 18.722], [-5.914, -11.588, 15.882], [-9.404, -9.635, 17.19], [-9.696, -7.522, 18.467], [-7.339, -8.799, 15.967], [-4.143, -12.899, 17.489], [-3.88, -10.766, 18.804], [-2.243, -11.881, 15.714], [-5.884, -9.693, 17.775], [-6.053, -7.426, 18.755], [-4.106, -8.897, 15.83], [-7.84, -6.533, 16.951], [-7.852, -4.481, 18.612], [-6.119, -5.024, 15.653], [-4.364, -6.474, 17.129], [-4.06, -4.436, 18.634], [-2.581, -5.668, 15.631], [-0.142, -0.09, 14.012], [-4.755, -0.94, 13.865], [-2.101, -2.168, 13.955], [0.661, -3.156, 13.934], [-4.033, -4.266, 14.05], [-1.181, -5.218, 13.783], [1.311, -6.48, 13.794], [-3.447, -7.388, 14.0], [-0.869, -8.486, 13.792], [-5.824, -7.963, 11.57], [-3.167, -9.025, 11.57], [-2.35, -0.531, 11.57], [0.306, -1.593, 11.57], [-4.393, -2.654, 11.57], [-1.737, -3.716, 11.57], [0.92, -4.778, 11.57], [-3.78, -5.84, 11.57], [-1.124, -6.902, 11.57], [-6.13, -6.371, 9.278], [-3.474, -7.432, 9.278], [-0.817, -8.494, 9.278], [-7.356, 0.0, 9.278], [-4.7, -1.062, 9.278], [-2.043, -2.124, 9.278], [0.613, -3.185, 9.278], [-4.087, -4.247, 9.278], [-1.43, -5.309, 9.278], [-6.437, -4.778, 7.07], [-3.78, -5.84, 7.07], [-1.124, -6.902, 7.07], [1.533, -7.963, 7.07], [-3.167, -9.025, 7.07], [-2.35, -0.531, 7.07], [0.306, -1.593, 7.07], [-4.393, -2.654, 7.07], [-1.737, -3.716, 7.07]]}}, {"contact_thickness": "5 planes", "contact_strains": [0.0387, -0.0204], "area_A2": 70.3, "weight": 0.5, "values": {"electron_barrier_eV": 0.598, "hole_barrier_eV": 1.388, "work_function_of_slab_underside_eV": 4.629, "vacuum_level_change_on_adding_sheet_eV": 0.625, "rigid_work_of_separation_J_per_m2": 2.903, "spacing_between_outer_planes_A": 1.873}, "largest_force_eV_per_A": 0.035, "structure_from_learned_potential": {"cell_A": [[-7.356, 0.0, 0.0], [1.839, -9.556, 0.0], [0.0, 0.0, 28.157]], "symbols": ["Zr", "S", "S", "Zr", "S", "S", "Zr", "S", "S", "Zr", "S", "S", "Zr", "S", "S", "Zr", "S", "S", "Nb", "Nb", "Nb", "Nb", "Nb", "Nb", "Nb", "Nb", "Nb", "Nb", "Nb", "Nb", "Nb", "Nb", "Nb", "Nb", "Nb", "Nb", "Nb", "Nb", "Nb", "Nb", "Nb", "Nb", "Nb", "Nb", "Nb", "Nb", "Nb", "Nb", "Nb", "Nb", "Nb", "Nb", "Nb", "Nb", "Nb", "Nb", "Nb", "Nb", "Nb", "Nb", "Nb", "Nb", "Nb"], "positions_A": [[-9.234, -11.734, 19.566], [-9.185, -9.641, 21.035], [-7.51, -10.394, 18.029], [-10.993, -8.664, 19.505], [-10.977, -6.588, 21.1], [-9.163, -7.31, 18.151], [-5.663, -11.736, 19.584], [-5.458, -9.664, 21.044], [-3.918, -10.907, 18.03], [-7.3, -8.544, 19.74], [-7.126, -6.44, 21.155], [-5.432, -7.579, 18.062], [-9.08, -5.37, 19.967], [-9.255, -3.156, 21.157], [-7.272, -4.568, 18.152], [-5.281, -5.386, 19.586], [-5.553, -3.259, 20.952], [-3.278, -4.339, 18.253], [0.058, -0.005, 16.369], [-4.496, -0.992, 16.025], [-1.97, -2.232, 16.078], [0.623, -3.105, 16.245], [-4.196, -4.245, 16.042], [-1.567, -5.346, 16.373], [1.138, -6.265, 16.172], [-3.537, -7.462, 16.212], [-0.76, -8.483, 16.234], [-5.824, -7.963, 13.889], [-3.167, -9.025, 13.889], [-2.35, -0.531, 13.889], [0.306, -1.593, 13.889], [-4.393, -2.654, 13.889], [-1.737, -3.716, 13.889], [0.92, -4.778, 13.889], [-3.78, -5.84, 13.889], [-1.124, -6.902, 13.889], [-6.13, -6.371, 11.56], [-3.474, -7.432, 11.56], [-0.817, -8.494, 11.56], [-7.356, 0.0, 11.56], [-4.7, -1.062, 11.56], [-2.043, -2.124, 11.56], [0.613, -3.185, 11.56], [-4.087, -4.247, 11.56], [-1.43, -5.309, 11.56], [-6.437, -4.778, 9.211], [-3.78, -5.84, 9.211], [-1.124, -6.902, 9.211], [1.533, -7.963, 9.211], [-3.167, -9.025, 9.211], [-2.35, -0.531, 9.211], [0.306, -1.593, 9.211], [-4.393, -2.654, 9.211], [-1.737, -3.716, 9.211], [-6.743, -3.185, 7.0], [-4.087, -4.247, 7.0], [-1.43, -5.309, 7.0], [-6.13, -6.371, 7.0], [-3.474, -7.432, 7.0], [-0.817, -8.494, 7.0], [-7.356, 0.0, 7.0], [-4.7, -1.062, 7.0], [-2.043, -2.124, 7.0]]}, "structure_after_dft": {"cell_A": [[-7.356, 0.0, 0.0], [1.839, -9.556, 0.0], [0.0, 0.0, 28.157]], "symbols": ["Zr", "S", "S", "Zr", "S", "S", "Zr", "S", "S", "Zr", "S", "S", "Zr", "S", "S", "Zr", "S", "S", "Nb", "Nb", "Nb", "Nb", "Nb", "Nb", "Nb", "Nb", "Nb", "Nb", "Nb", "Nb", "Nb", "Nb", "Nb", "Nb", "Nb", "Nb", "Nb", "Nb", "Nb", "Nb", "Nb", "Nb", "Nb", "Nb", "Nb", "Nb", "Nb", "Nb", "Nb", "Nb", "Nb", "Nb", "Nb", "Nb", "Nb", "Nb", "Nb", "Nb", "Nb", "Nb", "Nb", "Nb", "Nb"], "positions_A": [[-9.277, -11.825, 19.262], [-9.266, -9.778, 20.903], [-7.551, -10.331, 17.938], [-11.022, -8.795, 19.319], [-11.054, -6.685, 20.995], [-9.176, -7.336, 18.161], [-5.796, -11.78, 19.394], [-5.477, -9.75, 20.914], [-4.003, -10.966, 17.914], [-7.392, -8.642, 19.769], [-7.12, -6.516, 21.088], [-5.505, -7.638, 18.003], [-9.114, -5.441, 20.051], [-9.312, -3.174, 21.038], [-7.355, -4.653, 18.128], [-5.279, -5.395, 19.446], [-5.602, -3.284, 20.741], [-3.213, -4.51, 18.246], [0.055, -0.021, 16.337], [-4.447, -0.992, 16.061], [-1.939, -2.237, 16.08], [0.644, -3.146, 16.291], [-4.154, -4.244, 16.078], [-1.552, -5.392, 16.298], [1.171, -6.253, 16.148], [-3.525, -7.477, 16.229], [-0.768, -8.464, 16.206], [-5.824, -7.963, 13.865], [-3.167, -9.025, 13.865], [-2.35, -0.531, 13.865], [0.306, -1.593, 13.865], [-4.393, -2.654, 13.865], [-1.737, -3.716, 13.865], [0.92, -4.778, 13.865], [-3.78, -5.84, 13.865], [-1.124, -6.902, 13.865], [-6.13, -6.371, 11.606], [-3.474, -7.432, 11.606], [-0.817, -8.494, 11.606], [-7.356, 0.0, 11.606], [-4.7, -1.062, 11.606], [-2.043, -2.124, 11.606], [0.613, -3.185, 11.606], [-4.087, -4.247, 11.606], [-1.43, -5.309, 11.606], [-6.437, -4.778, 9.281], [-3.78, -5.84, 9.281], [-1.124, -6.902, 9.281], [1.533, -7.963, 9.281], [-3.167, -9.025, 9.281], [-2.35, -0.531, 9.281], [0.306, -1.593, 9.281], [-4.393, -2.654, 9.281], [-1.737, -3.716, 9.281], [-6.743, -3.185, 7.097], [-4.087, -4.247, 7.097], [-1.43, -5.309, 7.097], [-6.13, -6.371, 7.097], [-3.474, -7.432, 7.097], [-0.817, -8.494, 7.097], [-7.356, 0.0, 7.097], [-4.7, -1.062, 7.097], [-2.043, -2.124, 7.097]]}}], "notes_on_the_results": {"notes": ["the sheet is bound by over 2 J/m², so mixed states probably fill its gap, and the barriers only say where the free sheet's edges would lie"]}, "run_times": ["starting structure from the learned potential PET-MAD, 2 runs (54 to 63 atoms): 42 to 54 s each on 16 vCPUs (Intel Xeon).", "r²SCAN+rVV10 relaxation in our DFT code, 2 runs (54 to 63 atoms): 254 to 471 s each on 16 vCPUs (AMD EPYC, Intel Xeon).", "r²SCAN+rVV10 single point in our DFT code, 2 runs (54 to 63 atoms): 94 to 299 s each on 16 vCPUs (AMD EPYC).", "r²SCAN+rVV10 single points on the whole and its two parts in our DFT code, 2 runs (54 to 63 atoms): 145 to 249 s each on 16 vCPUs (AMD EPYC, Intel Xeon)."]}